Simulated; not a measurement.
{"subject": "a clean grain boundary", "material": "Nb (bcc)", "boundary": "Σ21 (541)[-111] symmetric tilt boundary", "method": "Plane-wave PAW DFT in our DFT code, at 0 K, without vibrations or spin–orbit coupling. The cell is a periodic bicrystal of 52 atoms, with two equivalent boundaries about 13 Å apart. r²SCAN relaxed its atoms (to 0.01 eV/Å, from a shaken start in place of the program's test for saddles) and its third vector, with the other two held at r²SCAN's bulk lattice. The boundary's energy is the bicrystal's excess over the perfect crystal, on the same k-points in the plane. The work of separation is the energy to part one boundary into two faces in the same repeat, so it has no plastic work and no larger reconstruction. The faces are as the cut leaves them, and may keep part of the boundary. r²SCAN relaxed the faces on a coarser mesh, and their energy is on the bicrystal's. The values in PBEsol and RPBE are single points on r²SCAN's structures, scaled evenly to each method's own bulk volume. The bicrystal's mesh has 96 k-points, a Gaussian smearing of 0.15 eV is extrapolated to none, and the smooth cutoff's middle is 450 eV in r²SCAN, 450 eV in PBEsol and 450 eV in RPBE. The search for lower electronic states was on for these energies.", "search": "Potentials only proposed the structures. 5,615 trials, many with annealing, varied the grains' slide and the boundary's number of atoms, in repeats of up to 2 coincidence cells. Most ran on the learned potential NEP89, and the learned potential PET-MAD ranked the best. The first two searches, which were independent, ended on the same energy. r²SCAN relaxed 3 candidates, and this is the lowest that ended soundly, or the simplest within 0.003 J/m² plus 0.7% of it. The cut is the weakest that the potential found among 35 flat and wavy ones.", "lab_check": "This sort missed its lab check, of clean boundaries in metals. The median of three of our higher-energy boundaries stood for a polycrystal. The energies were measured hot, and ours are at 0 K. Works of separation are unchecked.", "our_tests": "These are of samples from all our crystals. Of 62 boundaries searched again, about three times as long and from other seeds, 4 fell by 3 to 5% in energy and no other by over 1%. In 30, grains 1.7 times as thick changed the energy by 1.3% on average (at most 6.5%), and the excess volume by 0.03 Å (10% of its mean). Relaxing 13 again, with no symmetry and the program's own tolerances and test for saddles, left 12 within 0.5%, while one grain of the other transformed. On six, VASP's r²SCAN was within 3% of our DFT code's in the work of separation, and in the energy within 4%, or 0.003 J/m² for a twin of 0.02.", "doubts": ["Some of these results are doubtful; see the notes after them."], "geometry": {"relation": "The upper grain is the lower one turned by 180° about the boundary's normal.", "disorientation_deg": 21.8, "lower_grain's_directions": {"x": "[-111]", "y": "[1-23]"}, "r²SCAN_lattice_constants_A": [3.303, 3.303, 3.303], "in_series": ["symmetric tilt about [-111], at 21.8° (the tilt angle, which is 0° on (110))"]}, "boundary_energy_J_m2": {"r²SCAN": 0.91, "PBEsol": 0.995, "RPBE": 0.894}, "work_of_separation_J_m2": {"r²SCAN": 3.83, "PBEsol": 3.97, "RPBE": 3.27}, "agreement": "The methods agree on the sign of the boundary's energy, and span 11% of r²SCAN's value. The methods agree on the sign of the work of separation, and span 18% of r²SCAN's value.", "r²SCAN_plain_faces": {"about": "r²SCAN relaxed the perfect crystal's slab, 14 Å thick or more and in its smallest repeat, at the flat cut on this plane that the potential found weakest. Where the grains' planes differ, it's the mean of their two slabs. The work to those faces is the work of that cleaving less the boundary's energy.", "work_of_cleaving_the_perfect_crystal_J_m2": 4.74, "work_of_separation_to_those_faces_J_m2": 3.83}, "r²SCAN_form": {"about": "A bond joins atoms within 3.99 Å. An atom is disturbed if its nearest shells, of twelve or more atoms, lie, as a root mean square, over a tenth of the shortest bond from their places in either grain. A hole's radius is the distance from its middle to the nearest nucleus. Counts are for one boundary.", "excess_volume_A3_per_A2": 0.09, "repeat_in_coincidence_cells": 1, "repeat's_area_A2": 35.4, "the_boundary's_plane_is": "a glide plane", "disturbed_atoms_per_nm2": 28.3, "net_bonds_missing_per_nm2": 0.0, "bonds_cut_in_separation_per_nm2": 56.6, "shortest_distances_A": {"bicrystal": {"Nb–Nb": 2.55}, "bulk": {"Nb–Nb": 2.86}}, "roomiest_hole's_radius_A": {"bicrystal": 2.03, "bulk": 1.85}}, "r²SCAN_sites": {"about": "The 11 most disturbed of the boundary's unlike sites, and then the bulk's.", "columns": ["element", "height_over_the_boundary_A", "in_each_repeat", "bonds", "shortest_bond_A", "mean_bond_A", "voronoi_volume_A3", "bader_charge_e"], "rows": [["Nb", 1.63, 2, 13, 2.56, 3.0, 17.1, -0.13], ["Nb", 0.43, 2, 13, 2.55, 3.01, 17.5, -0.13], ["Nb", 0.55, 2, 15, 2.82, 3.17, 19.5, 0.1], ["Nb", 1.87, 2, 14, 2.78, 3.05, 17.9, -0.02], ["Nb", 2.04, 2, 15, 2.78, 3.16, 19.5, 0.1], ["Nb", 3.47, 2, 14, 2.63, 3.06, 18.0, 0.0], ["Nb", 2.77, 2, 14, 2.55, 3.08, 18.3, 0.0], ["Nb", 4.32, 2, 14, 2.76, 3.05, 18.1, 0.03], ["Nb", 4.08, 2, 14, 2.76, 3.04, 17.8, 0.02], ["Nb", 5.34, 2, 14, 2.74, 3.06, 18.1, 0.02], ["Nb", 4.72, 2, 14, 2.76, 3.07, 18.3, 0.0], ["Nb", "bulk", null, 14, 2.86, 3.05, 18.0, 0.0]]}, "r²SCAN_other_forms": [{"repeat_in_coincidence_cells": 1, "boundary_energy_J_m2": 0.954, "excess_volume_A3_per_A2": 0.1}, {"repeat_in_coincidence_cells": 1, "boundary_energy_J_m2": 0.98, "excess_volume_A3_per_A2": 0.09}], "r²SCAN_structure": {"about": "The relaxed bicrystal, in Cartesian Å. One boundary lies at z = 13.34, and the other at about 0.", "cell": [[2.861, 0.0, 0.0], [0.0, 12.36, 0.0], [0.0, 0.0, 26.688]], "atoms": ["Nb 1.49 7.29 0.43", "Nb 0.42 9.97 0.55", "Nb 1.99 12.26 1.63", "Nb 1.08 2.55 1.87", "Nb 0.23 5.19 2.04", "Nb 2.24 7.98 2.77", "Nb 1.17 10.57 3.47", "Nb 0.20 0.90 4.08", "Nb 2.11 3.56 4.32", "Nb 1.22 6.14 4.72", "Nb 0.26 8.80 5.34", "Nb 2.11 11.48 6.05", "Nb 1.15 1.77 6.52", "Nb 0.28 4.41 6.82", "Nb 2.18 7.06 7.29", "Nb 1.17 9.74 8.00", "Nb 0.21 0.04 8.62", "Nb 2.19 2.62 9.03", "Nb 1.23 5.28 9.26", "Nb 0.26 7.97 9.88", "Nb 2.05 10.56 10.58", "Nb 1.20 0.99 11.30", "Nb 0.35 3.63 11.48", "Nb 2.30 6.28 11.71", "Nb 1.02 8.57 12.80", "Nb 2.80 11.25 12.91", "Nb 1.37 5.07 13.77", "Nb 2.45 2.39 13.89", "Nb 0.87 0.10 14.98", "Nb 1.79 9.81 15.21", "Nb 2.63 7.17 15.39", "Nb 0.62 4.38 16.11", "Nb 1.69 1.79 16.81", "Nb 2.66 11.46 17.42", "Nb 0.76 8.80 17.66", "Nb 1.64 6.22 18.07", "Nb 2.60 3.56 18.68", "Nb 0.75 0.88 19.40", "Nb 1.71 10.59 19.86", "Nb 2.58 7.95 20.17", "Nb 0.68 5.30 20.63", "Nb 1.69 2.62 21.35", "Nb 2.65 12.32 21.96", "Nb 0.68 9.74 22.37", "Nb 1.63 7.08 22.61", "Nb 2.60 4.39 23.22", "Nb 0.81 1.80 23.92", "Nb 1.66 11.37 24.64", "Nb 2.51 8.73 24.82", "Nb 0.56 6.08 25.06", "Nb 1.85 3.79 26.14", "Nb 0.06 1.11 26.26"]}, "notes_on_the_results": {"doubts": ["The grains are distorted even in their middles (an atom's neighbours lie up to 0.13 Å from their places), so the two boundaries interact. ", "Its other forms may differ from it only in their grains' thickness.", "In r²SCAN the cleaved cell is spin-polarised."]}, "run_times": ["search for the boundary's low forms, on the learned potential NEP89 (in LAMMPS) and the learned potential PET-MAD, 2 runs: 776 to 828 s each on 16 vCPUs (AMD EPYC, Intel Xeon).", "r²SCAN relaxation of the bulk, in our DFT code (1 atoms): 16 s on 16 vCPUs (AMD EPYC).", "r²SCAN relaxation of one form of the boundary, with single points of it and of the perfect crystal, in our DFT code, 3 runs (52 to 54 atoms): 359 to 613 s each on 16 vCPUs (AMD EPYC, Intel Xeon, Intel Xeon 6975P-C).", "r²SCAN single points of the bicrystal and the perfect crystal, in our DFT code, 3 runs (52 to 54 atoms): 500 to 1,515 s each on 16 vCPUs (Intel Xeon).", "search for the weakest cut, on the learned potential PET-MAD (52 atoms): 48 s on 16 vCPUs (AMD EPYC).", "r²SCAN relaxation and single point of the cleaved cell, in our DFT code, 2 runs (28 to 52 atoms): 1,097 to 4,700 s each on 16 vCPUs (Intel Xeon).", "PBEsol relaxation of the bulk, in our DFT code (1 atoms): 12 s on 16 vCPUs (AMD EPYC).", "PBEsol single points of the bicrystal and the perfect crystal, in our DFT code (52 atoms): 308 s on 16 vCPUs (AMD EPYC).", "PBEsol single point of the cleaved cell, in our DFT code (52 atoms): 379 s on 16 vCPUs (AMD EPYC).", "RPBE relaxation of the bulk, in our DFT code (1 atoms): 12 s on 16 vCPUs (AMD EPYC).", "RPBE single points of the bicrystal and the perfect crystal, in our DFT code (52 atoms): 580 s on 16 vCPUs (Intel Xeon).", "RPBE single point of the cleaved cell, in our DFT code (52 atoms): 739 s on 16 vCPUs (Intel Xeon).", "search for the perfect crystal's weakest flat cut, on the learned potential PET-MAD (28 atoms): 18 s on 8 vCPUs (Intel Xeon)."]}